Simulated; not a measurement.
{"formula": "Ti2Al", "space_group": "P6_3/mmc", "property": "orbital make-up of the electronic states", "method": {"name": "r²SCAN, with Löwdin's projections of the states", "program": "our DFT code", "known_error": "In our tests on 61 crystals, our DFT code and VASP agreed within 0.05 eV on a centre and 1 point on a share nine times in ten, but another choice of orbitals often changes a share by 10 to 60% of itself, and typically moves a centre by 0.1 eV, or by 0.3 for an early metal's d and 0.7 for a metal's p."}, "notes": ["Our DFT code projects the states on free atoms' orbitals, made orthogonal by Löwdin's method, and our own script averages over energy, so counts and shares are approximate.", "A shell's centre is the mean energy of the middle 80% of its filled states, over all its element's atoms, and its marks are the means around their 10% and 90% points. Its count includes its share of the bonds, so a formally empty shell has one too.", "Energies are from the Fermi level, and states are counted down to −17 eV. A shell may have gaps between its marks, so its centre is a mean and needn't be a level. Weight in a distant band can pull a mark far out, and the centre too.", "Densities of states are of both spins, and are converged to about 5%, except beside narrow peaks and in dips. Those at the Fermi level are averaged over about 0.1 eV, so beside a steep edge they take in its tail.", "The rest of the states lies in shells that aren't named, such as most elements' outer s, or in no orbital, as between the atoms. Most metals' empty p shells aren't projected on, so their neighbours' counts and shares take in part of that weight."], "structure": {"cell": {"a": 4.543, "c": 5.524}, "sites": [["Ti", "2a", 0, 0, 0], ["Ti", "2c", "1/3", "2/3", 0.25], ["Al", "2d", "1/3", "2/3", 0.75]], "relaxed_in": "r²SCAN", "starting_structure": "a calculated one, made by putting other elements into a structure from the Materials Project or the Crystallography Open Database and relaxing it with the learned potential PET-OMat"}, "values": {"filled_shells": {"Ti 3d": {"electrons_per_atom": 2.9, "centre_eV": -1.2, "lower_mark_eV": -3.4, "upper_mark_eV": -0.2}, "Al 3p": {"electrons_per_atom": 2.6, "centre_eV": -2.19, "lower_mark_eV": -4.5, "upper_mark_eV": -0.8}}, "states_at_the_fermi_level_per_eV_per_atom": 1.0, "mean_states_per_eV_per_atom_in_ranges_from_the_fermi_level": {"−1.5 to 0 eV": 1.12, "−0.3 to 0 eV": 1.09, "0 to 0.3 eV": 0.97, "0 to 1.5 eV": 0.87}, "shares_at_the_fermi_level_percent": {"Ti 3d": 88, "Al 3p": 6, "the rest": 6}, "states_at_the_fermi_level_per_eV_per_atom_of_its_element": {"Ti 3d": 1.33, "Al 3p": 0.17}}, "ground_state": {"method": "r²SCAN", "program": "our DFT code", "energy_above_hull_meV_per_atom": 5, "magnetic_order": "none"}, "notes_on_the_results": {"notes": ["Within 1.5 eV of the Fermi level the density of states, per eV and atom and averaged over about 0.1 eV, is highest (1.49) at −0.40 eV. It stays above half of that from −0.88 to +0.28 eV. Within 1.5 eV of the Fermi level it is lowest (0.15) at +0.45 eV."]}, "run_times": {"this_property": ["Our DFT code, r²SCAN single point with density of states (6 atoms, 567 k-points, 3,468-point k-mesh for the density of states): 19 s on 4 vCPUs (AMD EPYC)."]}}